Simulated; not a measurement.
{"defect": "interstitial O", "place": "1.1 Å into the amorphous Hf₀.₅Zr₀.₅O₂ from interface 3, the second interface of SiO₂ with Hf₀.₅Zr₀.₅O₂", "stack": "Hf₀.₅Zr₀.₅O₂/SiO₂ on Si(001)", "series": ["interstitial O in a stack of Hf₀.₅Zr₀.₅O₂/SiO₂ on Si(001), by its depth at interface 3, the second interface of SiO₂ with Hf₀.₅Zr₀.₅O₂"], "model": "The clean cell has 289 atoms and is 10.9 × 10.9 Å in the plane. It repeats 16 Å of Si, 6 Å of amorphous SiO₂, 10 Å of amorphous Hf₀.₅Zr₀.₅O₂ and 6 Å of amorphous SiO₂, with no vacuum. The cell is a periodic stack of 16 Å of Si(001), at its own r²SCAN lattice in the plane, and 10 Å of amorphous Hf₀.₅Zr₀.₅O₂, of about 7.5 g/cm³, with 6 Å of amorphous SiO₂ between them on each side. The channel's two faces have 24 Si–O and 4 Si–H bonds, and 2 Si–Si between their own atoms. The film has just enough oxygen to close every shell. The learned potentials NEP89 and PET-MAD melted the film and cooled it over about 160 ps, with restraints that kept the faces' chosen bonds, the layers and a small dipole, and kept it from crystallising. It was chosen from several such quenches for a clean gap and a weak field in the channel, in r²SCAN, as HfO₂/SiO₂ on Si(001), whose elements were then changed. r²SCAN made and undid 12 defects in it, to let it settle, and relaxed its atoms and its period. A real interface has many local structures, and this is only one model.", "method": "Plane-wave PAW DFT in our DFT code, with waves that fade out about a cutoff of 510 eV and end at 561, the one k-point (¼, ¼, ¼) and 0.01 eV of Gaussian smearing. The meta-GGA r²SCAN and the screened hybrid HSE06 each relaxed all the atoms, at a fixed lattice. The learned potential PET-MAD, which knows no charge, relaxed 76 starts near this site and proposed 32 forms. Rough neutral single points, and then the relaxed states' orbitals, suggested which charges could be stable with the Fermi level between about -1.6 and 2.7 eV on HSE06's scale below. No charge past ±4 was tried, nor past ±2 in a cell that differs from the clean one only by an O atom or an added H. r²SCAN relaxed the likeliest forms, and some that were built by rule, with the charge 0, −1 or −2. In each charge that it held, it also relaxed any new form among the lowest two that another learned potential found from those forms and 32 or more distortions. That search had two rounds, whose starts and forms are counted together, repeats included. The second had more and other distortions, and handed up to twice as many forms to r²SCAN. HSE06 relaxed the lowest of them and further starts, with the charge −1 or −2. Each charge's lowest state was then solved again, in every functional, with a free spin and a search for lower electronic states. A charge counts only if it stays at the defect. Its periodic images are removed by this study's own solution of Komsa and Pasquarello's model, with a Gaussian charge and a fitted dipole between layers of calculated permittivity, lined up at the far atoms. As a check, HSE06 relaxed each state again in a cell of twice the area, without that search. A layer's band edges are calculated apart, in the same functional on a k-mesh, and lined up by the potential at its inner atoms. They are the bulk material's, and lack a thin layer's confinement, though a monolayer's are those of the lone sheet. A crystal's have r²SCAN's shift from spin–orbit coupling, which nothing else has, and a glass's lie in the tails of its bands. No energy has vibrations or temperature.", "known_errors": "Against 10 measured levels of dangling bonds at Si and SiC under SiO₂, HSE06 was 0.58 eV off on average (28% of the gap). That failed our check, as it did no better between like cases than predicting no change. On Si its +1/0 levels were on average 0.31 eV too low (28%), and its 0/−1 levels 0.13 eV too high (12%). On SiC those of a C adatom over a second-layer C, which may not be the measured centre, were 2.01 eV too high (62%). Against 46 measured levels of main-group defects in bulk crystals, placed in the middle of such stacks' channels, HSE06 gave a value for 43, and was 0.13 eV off on average (7% of the gap). That missed our marks, but beat predicting no change between like cases. Against 24 measured levels of transition metals placed likewise, HSE06 was 0.18 eV off on average (13% of the gap). That passed our check. Against 9 measured levels in insulators, which are less surely assigned, HSE06 gave a value for 7, and was 0.54 eV off on average (8% of the insulator's calculated gap), mostly too low. That missed our marks, but beat predicting no change between like cases. Against 36 measured valence offsets at insulators, HSE06 was 0.73 eV off on average (36% of their size), mostly too low. That missed our marks, but beat predicting no change between like cases. HSE06's isotropic hyperfine couplings were a median of 22% from 9 measured ones. That missed our marks, but beat predicting no change between like cases. This stack's HSE06 barrier for holes from Si into amorphous SiO₂, as a mean over its interfaces, is 0.60 eV (13%) under the median of 4 laboratories' measurements. This stack's HSE06 barrier for electrons from the valence edge of Si into amorphous SiO₂, as a mean over its interfaces, is 0.63 eV (15%) under the median of 2 laboratories' measurements. A 4×4 k-mesh moved r²SCAN's formation energies of seven defects by up to 0.03 eV (about 1%) in a stack on Si that is 12 Å wide, and a Si vacancy's by 0.18 eV (about 5%) in one of 11 Å. The search for forms had one round unless the method says two, and it can miss a lower one, above all in a glass. After one round, a harder search put some charge over 0.1 eV lower in r²SCAN in 18 of 70 random defects, by 0.55 eV on average (19% of those formation energies) and up to 1.3. After two, a third round did so in 8 of 50 others, by 0.47 eV on average (23% of those formation energies) and up to 1.0. A state with fewer than two unpaired electrons had our DFT code's light search for lower electronic states, and its standard one lowered none of 180 such states. In 139 defects, VASP's r²SCAN levels on the same structures differed by 0.02 eV on average (0.8% of the first layer's HSE06 gap).", "notes": ["In HSE06's charge −2 the added atom has displaced one of the stack's own, which leaves O162 as the interstitial. ", "None of the other charges that were tried gave HSE06 a deep level in that range. This cell can't show a shallow level.", "The defect may have further levels in its own layer's wider gap, since a charge whose orbital lies in the bands of Si can't be kept on it here.", "In the cell of twice the area, the stack rearranged far from the defect in charge −2, so that gives no check."], "conventions": "Edges, levels and orbitals count from each functional's own valence edge of Si, where that layer comes nearest to the defect. A formation energy has the Fermi level there, and exchanges atoms with O₂ molecules. Atoms keep their numbers in the clean stack. The near atoms' places count from the defect's centre, with z across the layers. Each is at its periodic image nearest that, so a bond may cross the cell's edge. An IAO charge is an atom's charge in our DFT code's intrinsic atomic orbitals.", "band_edges_eV": {"HSE06": {"Si": {"valence": 0.0, "conduction": 1.13}, "amorphous Hf₀.₅Zr₀.₅O₂": {"valence": -3.29, "conduction": 2.02}, "amorphous SiO₂": {"valence": -3.86, "conduction": 3.62}}, "HISS": {"Si": {"valence": 0.0, "conduction": 1.41}, "amorphous Hf₀.₅Zr₀.₅O₂": {"valence": -3.7, "conduction": 2.41}, "amorphous SiO₂": {"valence": -4.38, "conduction": 4.17}}, "TASK": {"Si": {"valence": 0.0, "conduction": 1.0}, "amorphous Hf₀.₅Zr₀.₅O₂": {"valence": -3.05, "conduction": 1.95}, "amorphous SiO₂": {"valence": -3.63, "conduction": 4.87}}, "r²SCAN": {"Si": {"valence": 0.0, "conduction": 0.76}, "amorphous Hf₀.₅Zr₀.₅O₂": {"valence": -2.8, "conduction": 1.42}, "amorphous SiO₂": {"valence": -3.27, "conduction": 3.09}}, "G₀W₀ from HSE06, in the bulk crystal, on HSE06's scale, with no like correction to the defect's levels": {"known_error": "G₀W₀'s edges aren't shown to be better than the hybrids'. It has no vertex terms or vibrations, its gap of Si is 1.41 eV, or 26% over the 1.12 measured at room temperature, and a start from r²SCAN made seven crystals' gaps 6 to 15% narrower.", "Si": {"valence": -0.55, "conduction": 0.86}}}, "lowest held charges as the Fermi level rises through the gap of Si": {"HSE06": ["−2"], "HISS": ["−2"], "TASK": ["−2"], "r²SCAN": ["−2"]}, "charge_states": [{"charge": "−2", "formation_energy_eV": {"HSE06": -1.6, "HISS": -1.36, "r²SCAN": -2.49}, "in_HSE06": {"net_spin_moment_mu_B": 0, "atoms": [{"atom": "O290", "bonds_angstrom": {"Si166": 1.656, "Si198": 1.692, "Hf170": 2.604}, "bond_angles_degrees": [89.7, 117.6, 152.3], "iao_charge": -0.92}, {"atom": "Zr136", "bonds_angstrom": {"O226": 1.938, "O124": 2.029, "O167": 2.059, "O288": 2.104, "O238": 2.152}, "iao_charge": 1.61, "iao_charge_in_the_clean_stack": 1.62}, {"atom": "O165", "bonds_angstrom": {"Zr148": 2.084, "Zr168": 2.199, "Zr274": 2.262}, "bond_angles_degrees": [105.5, 109.5, 116.6], "iao_charge": -0.84, "iao_charge_in_the_clean_stack": -0.82}, {"atom": "O145", "bonds_angstrom": {"Zr278": 1.913, "Hf266": 1.939}, "bond_angles_degrees": [106.4], "iao_charge": -0.68, "iao_charge_in_the_clean_stack": -0.87}, {"atom": "Si198", "bonds_angstrom": {"O192": 1.599, "O280": 1.616, "O223": 1.625, "O290": 1.692}, "bond_angles_degrees": [99.8, 103.4, 108.6, 111.5, 112.3, 120.9], "iao_charge": 1.78, "iao_charge_in_the_clean_stack": 1.77}, {"atom": "Si166", "bonds_angstrom": {"O240": 1.604, "O134": 1.611, "O162": 1.617, "O290": 1.656}, "bond_angles_degrees": [100.0, 105.7, 105.9, 111.6, 113.4, 119.9], "iao_charge": 1.77, "iao_charge_in_the_clean_stack": 1.78}, {"atom": "O192", "bonds_angstrom": {"Si198": 1.599, "Hf266": 2.02}, "bond_angles_degrees": [141.4], "iao_charge": -0.89, "iao_charge_in_the_clean_stack": -0.91}], "new_bonds_angstrom": {"Hf126–O207": 2.21, "O162–Zr206": 2.29, "O165–Zr274": 2.26, "Si166–O290": 1.66, "Hf170–O290": 2.6, "Si198–O290": 1.69}, "broken_bonds_angstrom": {"Zr136–O165": 2.89, "O145–Si198": 3.2, "Si166–O192": 2.81}, "largest_move_of_a_host_atom_angstrom": {"within 5 Å": 1.85, "beyond": 0.63}, "included_correction_for_periodic_images_eV": -0.26, "near_atoms_angstrom": {"O290": [0.0, 0.0, 0.0], "Si166": [-0.36, 1.36, -0.87], "Si198": [-1.29, -0.96, 0.53], "O162": [1.13, 1.79, -1.35], "O192": [-2.45, 0.14, 0.55], "O240": [-1.29, 0.87, -2.08], "Hf170": [2.54, 0.44, -0.38], "O223": [-0.95, -1.52, 2.01], "O280": [-1.44, -2.3, -0.36], "O134": [-0.97, 2.65, -0.13], "O186": [2.38, -1.56, 0.14], "O171": [2.37, 1.37, 1.42], "O177": [0.82, 0.08, 3.05], "O248": [2.38, -0.51, -2.35], "O178": [0.83, -2.84, -1.71], "Si257": [0.15, -1.36, 3.15], "Si222": [1.85, -2.94, -0.46], "Hf266": [-4.46, 0.32, 0.47], "O145": [-4.4, -1.57, 0.07], "Zr278": [4.68, -2.17, -0.01], "O288": [-3.54, -1.24, -3.63], "Zr168": [-2.22, -2.62, -4.6], "O226": [4.94, -2.42, -2.16], "O124": [4.01, -0.65, -4.48], "Zr148": [-3.11, 5.05, -3.15], "Zr136": [-5.46, -2.01, -3.99], "O165": [-3.68, -4.25, -4.37], "O167": [4.5, -3.84, -4.14], "O238": [-4.95, -1.41, -5.99], "Zr274": [-4.1, -5.17, -6.4]}}, "higher_forms_without_the_electronic_search": {"r²SCAN": [{"eV_higher": 0.5, "net_spin_moment_mu_B": 0, "new_bonds_angstrom": {"Hf126–O207": 2.18, "O162–Zr206": 2.18, "O162–Zr287": 2.8, "O165–Zr274": 2.28, "Si166–O290": 1.6, "Hf170–O290": 2.07}, "broken_bonds_angstrom": {"Zr136–O165": 2.91, "Si166–O192": 2.93}}, {"eV_higher": 0.87, "net_spin_moment_mu_B": 0, "new_bonds_angstrom": {"Hf126–O207": 2.09, "O162–Zr206": 2.01, "O162–Zr287": 2.54, "O165–Zr274": 2.27, "Si166–O290": 1.59, "Hf170–O290": 2.05}, "broken_bonds_angstrom": {"Zr136–O165": 2.95, "O162–Si166": 2.76}}, {"eV_higher": 1.18, "net_spin_moment_mu_B": 0, "new_bonds_angstrom": {"O137–Zr174": 2.56, "O165–Zr274": 2.37, "Si166–O290": 1.69, "Si198–O290": 1.76, "Hf204–O247": 2.37, "Hf204–O290": 2.17}, "broken_bonds_angstrom": {"Hf126–O133": 3.01, "O137–Hf204": 2.98, "Si166–O192": 2.98}}, {"eV_higher": 1.25, "net_spin_moment_mu_B": 0, "new_bonds_angstrom": {"O137–Zr174": 2.41, "Si166–O290": 1.67, "Si198–O290": 1.77, "Hf204–O247": 2.79, "Hf204–O290": 2.25}, "broken_bonds_angstrom": {"Si166–O192": 3.01}}, {"eV_higher": 1.37, "net_spin_moment_mu_B": 0, "new_bonds_angstrom": {"O137–Zr174": 2.54, "O165–Zr274": 2.3, "Si198–O290": 1.67, "Hf204–O247": 2.37, "Hf204–O290": 1.95}, "broken_bonds_angstrom": {"Hf126–O133": 2.99, "Zr136–O165": 2.84, "O137–Hf204": 3.13, "Zr174–O263": 2.87}}]}}], "to_add_to_HSE06's_formation_energies_eV": {"with O from amorphous SiO₂ that is in equilibrium with the element Si": 4.29}, "charges_tried_and_not_held": {"HSE06": {"−1": "a hole lay in the stack's own filled states, wholly or in part"}}, "agreement_of_the_functionals": {"formation_energies_of_one_sign": "1 of 1"}, "run_times": ["r²SCAN relaxation in our DFT code (289 atoms): 153 s on 16 vCPUs (AMD EPYC).", "search of the defect's forms with the learned potential PET-MAD, 2 runs (290 atoms): 477 to 686 s each on 16 vCPUs (Intel Xeon).", "r²SCAN single point with a search for lower states in our DFT code (289 atoms): 189 s on 32 vCPUs (AMD EPYC).", "r²SCAN rough single points on the proposed forms in our DFT code, 7 runs (290 atoms): 221 to 351 s each on 16 vCPUs (AMD EPYC 9755, Intel Xeon 6975P-C).", "r²SCAN relaxation in our DFT code, 18 runs (289 to 290 atoms): 15 to 40 s each on one H100.", "relaxations with a learned potential, and not DFT, 2 runs (290 atoms): 13 to 18 s each on one shared H100.", "r²SCAN single point with a search for lower states in our DFT code (290 atoms): 19 s on one H100.", "HSE06 relaxation in our DFT code (289 atoms): 484 s on 32 vCPUs (AMD EPYC).", "HSE06 single point with a search for lower states in our DFT code (289 atoms): 1,316 s on 32 vCPUs (AMD EPYC).", "HSE06 relaxation in our DFT code, 3 runs (290 to 579 atoms): 25 to 123 s each on one H100.", "HSE06 single point with a search for lower states in our DFT code (290 atoms): 81 s on one H100.", "HISS single point with a search for lower states in our DFT code (290 atoms): 87 s on one H100.", "HISS single point with a search for lower states in our DFT code (289 atoms): 1,552 s on 32 vCPUs (AMD EPYC).", "TASK single point with a search for lower states in our DFT code (290 atoms): 21 s on one H100.", "TASK single point with a search for lower states in our DFT code (289 atoms): 173 s on 32 vCPUs (AMD EPYC).", "HSE06 relaxation in our DFT code (578 atoms): 70 s on one H200."]}